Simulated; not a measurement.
{"formula": "YbRhSn", "space_group": "P-62m", "property": "surface energy and work function", "of": {"face": "(1 0 -1 0)", "termination": "Yb, with Rh at 0.47 Å beneath it as cut"}, "method": {"name": "r²SCAN on a slab", "program": "dft", "known_error": "In our r²SCAN tests, work functions were 0.2 eV too low on average and up to 0.7 (37 faces of 16 crystals), and five elements' mean surface energies within 21% of measurement; compounds' are untested."}, "notes": ["The surface stress is rough: in our test on one face of a metal, it went from 0.8 to 1.9 N/m with the mesh and the thickness.", "The cut breaks 13.6 Yb–Rh (2.99 Å), 13.6 Yb–Sn (3.16 Å) and 6.8 Rh–Sn (2.76 Å) bonds per nm², for the two new faces together.", "The slab is bare and stoichiometric. A learned potential (PET-OMat) chose its cut and starting positions, from which r²SCAN relaxed it. A reconstruction may have been missed, and no other thickness was tried.", "The values leave out spin–orbit coupling.", "The remaining notes are on the crystal's structure and ground state.", "A real form can lie above another if it is made at high pressure or temperature. DFT can also misrank two forms, as r²SCAN puts rutile above anatase, and hcp Co above bcc.", "r²SCAN binds trivalent Yb too weakly, by about 0.6 eV for each Yb atom beyond its usual error, and divalent YbCl₂ by 0.4, in our tests against measurement. It also puts Yb's filled 4f levels too high, which narrows the gap of a compound of divalent Yb or closes it."], "caution": "The crystal's structure or ground state is in some doubt; see the notes after the results.", "structure": {"cell": {"a": 7.352, "c": 3.995}, "sites": [["Yb", "3f", 0.4077, 0, 0], ["Rh", "1a", 0, 0, 0], ["Rh", "2d", "1/3", "2/3", 0.5], ["Sn", "3g", 0.7407, 0, 0.5]], "relaxed_in": "r²SCAN", "starting_structure": "a measured one from the Crystallography Open Database", "slab": {"atoms": 18, "thickness_A": 12.7, "surface_cell": {"a": 3.99, "b": 7.35, "gamma": 90.0}}}, "values": {"surface_energy_J_per_m2": 1.3, "work_function_eV": 3.3, "tensile_surface_stress_averaged_over_directions_N_per_m": 0.9, "outer_atoms_move_out_from_slab_middle_A": {"Yb": -0.12}}, "ground_state": {"method": "r²SCAN", "program": "dft", "energy_above_hull_meV_per_atom": 15, "magnetic_order": "none"}, "notes_on_the_results": {"notes": ["The remaining notes are on the crystal's structure and ground state.", "Its cell's c ends 9% longer than in the measured structure from which it began, which is beyond the usual error.", "The crystal lies 15 meV per atom above another structure of this formula, one built by analogy in space group Pnma.", "Spin–orbit coupling takes the ground state's density of states at the Fermi level from 0.97 to 2.16 per eV per atom. So large a change may come from a sharp peak, and is then unreliable."]}, "run_times": {"this_property": ["The learned potential PET-OMat, first guess at the structure, which DFT may not use (9 atoms): 10 s on 4 vCPUs (AMD EPYC).", "The learned potential PET-OMat, screening and relaxations of candidate slabs, 3 runs (at most 112 atoms): from 28 s (1 face) to 4.2 min (11 faces) on 16 vCPUs, summing to 5.8 min.", "r²SCAN relaxation in a fixed cell, 3 runs (cell with vacuum, 5 steps): from 25 s (18 atoms, 50 k-points) to 95 s (36 atoms, 25 k-points) on 16 vCPUs (AMD EPYC), summing to 2.5 min.", "r²SCAN single point, 3 runs (cell with vacuum): from 28 s (27 atoms, 64 k-points) to 56 s (36 atoms, 49 k-points) on 16 vCPUs (AMD EPYC), summing to 1.9 min.", "r²SCAN single point, 3 runs (9 atoms): from 82 s (1,088 k-points) to 4.6 min (1,232 k-points) on 4 vCPUs (Intel Xeon), summing to 10 min.", "Together these used 3.4 vCPU-hours.", "These runs were for 3 cuts of its faces together."]}}